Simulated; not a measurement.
{"formula": "Li2EuGeSeS3", "space_group": "Cm", "property": "refractive index and optical absorption", "method": {"name": "r²SCAN by independent particles, moved to HSE06's gap, without excitons, local fields, phonons or spin–orbit coupling", "program": "dft", "known_error": "We have no test on magnets, and in our tests on 54 other crystals with direct gaps over 1.2 eV, it missed the refractive index measured below the gap by 3% on average."}, "notes": ["The onsets share the error of HSE06's gap. In our tests on three rock-salt chalcogenides of divalent europium, HSE06's gap was 1 to 1.5 eV narrower than the measured one, and we have no test on its other compounds.", "The remaining notes are on the crystal's structure and ground state.", "r²SCAN can make the volume of a compound of divalent Eu 5% too small.", "r²SCAN puts europium's filled 4f states too high, so the real gap may be much wider than r²SCAN's.", "r²SCAN can choose the wrong magnetic order, or give one to a crystal that really has none."], "caution": "Some of these results are doubtful; see the notes after them.", "structure": {"cell": {"a": 7.789, "b": 9.256, "c": 6.094, "beta": 129.03}, "sites": [["Li", "4b", 0, 0.2418, 0], ["Eu", "2a", 0.4911, 0, 0.5083], ["Ge", "2a", 0.9741, 0, 0.4863], ["Se", "2a", 0.3461, 0, 0.8979], ["S", "2a", 0.9471, 0, 0.1012], ["S", "4b", 0.3159, 0.303, 0.4947]], "relaxed_in": "r²SCAN", "starting_structure": "a calculated one from the Open Quantum Materials Database"}, "values": {"refractive_index_at_long_wavelengths": 2.21, "electronic_permittivity": 4.9, "refractive_index_at_589_nm": 2.39, "refractive_index_at_589_nm_by_polarisation": {"at 4° from a": 2.36, "along b": 2.38, "nearly perpendicular to the ab plane": 2.44}, "birefringence_at_long_wavelengths": 0.058, "birefringence_at_589_nm": 0.084, "abbe_number": null, "onset_of_direct_absorption_at_1_per_μm_eV": 2.17, "onset_above_band_gap_eV": 0.1, "onset_of_direct_absorption_at_10_per_μm_eV": 2.92, "direct_absorption_at_589_nm_per_μm": 0, "efficiency_of_an_ideal_solar_cell_0.5_μm_thick_by_direct_absorption_percent": 17.5}, "ground_state": {"method": "r²SCAN", "program": "dft", "energy_above_hull_meV_per_atom": 4, "magnetic_order": "antiferromagnetic", "kind_of_order_is_decided_in_this_method": false}, "notes_on_the_results": {"notes": ["Every transition is moved up by 1.77 eV, which makes the least direct gap 2.12 eV, as in HSE06. The band gap in HSE06 is 2.07 eV, and without phonons nothing is absorbed between the two.", "The transition across r²SCAN's least direct gap is weak: its Kane energy 2|p|²/m is 0.06 eV, as a mean over polarisations. That is summed over the 6 transitions within about 0.03 eV of the lowest. No transition at that point up to 3.0 eV higher has a mean Kane energy of 1 eV.", "The polarisations' onsets lie close together: their spread, from where one reaches 1 per μm to where all do, is 0.01 eV.", "Up to 9 eV, the mean ε₂, smoothed by 0.1 eV, has peaks of 2.1 at 3.0 eV, 0.86 at 3.9 eV, 0.77 at 4.6 eV and 11 at 8.0 eV.", "The mean index rises by 0.0619 from 656 to 486 nm, for an Abbe number of 22.6, which doesn't count, since the crystal absorbs at or near those wavelengths.", "Sunlight (AM1.5G) offers 13.1 mA/cm² above the band gap of 2.07 eV, of which a film 500 nm thick on a mirror, with no reflection at its front, absorbs 10.8 by direct transitions. With only the radiative loss of a perfect absorber with that gap, a film's efficiency would be 17.5%. That is as uncertain as the absorption near the edge.", "The shift exceeds the gap that it corrects, so the strength of the absorption near the edge is uncertain. Where that absorption is strong, the index is uncertain too, even at long wavelengths. In a magnet one shift for all transitions is crude, and those within an ion's own shell, which colour many such crystals, are missing. r²SCAN misplaces the f levels of Eu, so the transitions from or to them are unreliable.", "The remaining notes are on the crystal's structure and ground state.", "The magnetic order is undecided, since the lowest states are too close to rank with confidence."]}, "run_times": {"this_property": ["HSE06 single point with band energies (16 atoms, 30 k-points, bands at 4 k-points, spin-polarised): 60 s on 16 vCPUs (AMD EPYC).", "r²SCAN single point with independent-particle optics (16 atoms, 108 k-points, 160 bands, k·p interpolation between the k-points, spin-polarised): 75 s on 16 vCPUs (AMD EPYC).", "r²SCAN single point with independent-particle optics (16 atoms, 108 k-points, 1 k-point for the optics, 44 empty bands, spin-polarised): 41 s on 16 vCPUs (AMD EPYC).", "Together these used 47 vCPU-minutes."]}}